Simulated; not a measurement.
{"formula": "FeCr2TiO6", "space_group": "P1", "property": "effective masses", "method": {"name": "r²SCAN+U without spin–orbit coupling or phonons, as the bare bands' conductivity masses, averaged over each edge's carriers at 300 K", "program": "The DFT code and BoltzTraP2 26.3.1"}, "notes": ["A carrier's mass is the harmonic mean over directions.", "The distance to the next band is the least at one k-point, among the states within 0.1 eV of the edge.", "A density-of-states mass is that of one band with both spins which would hold as many carriers.", "The moments are held in their order, which a real crystal may have lost at 300 K. Another order, even of nearly the same energy, can halve or double a heavy mass.", "Values are capped at 50 mₑ. A heavier mass is only rough, and the interpolation's noise can make it far too light.", "These masses can depend strongly on the U, and with the same U two codes differed by a quarter in one of our tests. Real carriers in such a crystal may hop as small polarons, which are left out.", "Coordinates of k are in the reciprocal axes of the conventional cell.", "The remaining notes are on the crystal's structure and ground state.", "In our tests on oxides, the gap in r²SCAN with a U missed measured ones by 0.5 eV on average, and was about as often too wide as too narrow.", "r²SCAN+U can choose the wrong magnetic order, or give one to a crystal that really has none.", "With a U, an order of the d orbitals can distort a crystal far more than it really does."], "caution": "Some of these results are doubtful; see the notes after them.", "values": {"electron_mass_mₑ": 5.6, "electron_masses_by_direction_mₑ": {"at 12° from [01−1]": 3.8, "at 5° from [011]": 5.6, "at 8° from the normal to the bc plane": 10}, "electron_density_of_states_mass_mₑ": 7.0, "effective_density_of_conduction_states_at_300_K_per_cm3": 4.7e+20, "conduction_bottom_at": "near k = (0.29, −0.05, 0.43)", "distance_to_the_next_conduction_band_of_its_spin_eV": 0.02, "distance_to_the_conduction_bottom_of_the_other_spin_eV": 0.04, "hole_mass_mₑ": 23, "hole_masses_by_direction_mₑ": {"at 17° from the normal to the ac plane": 13, "at 10° from the normal to the bc plane": 22, "at 11° from c": "over 50"}, "hole_density_of_states_mass_mₑ": 15, "effective_density_of_valence_states_at_300_K_per_cm3": 1.4e+21, "valence_top_at": "zone-boundary point k = (0.5, 0, 0.5)", "distance_to_the_next_valence_band_of_its_spin_eV": 0.99, "distance_to_the_valence_top_of_the_other_spin_eV": 1.22}, "structure": {"cell": {"a": 5.038, "b": 5.055, "c": 5.404, "alpha": 62.57, "beta": 62.73, "gamma": 60.21}, "sites": [["Fe", "1a", 0, 0, 0], ["Cr", "1a", 0.2956, 0.2964, 0.1195], ["Cr", "1a", 0.7942, 0.7945, 0.6225], ["Ti", "1a", 0.4947, 0.4991, 0.5145], ["O", "1a", 0.0928, 0.4162, 0.8236], ["O", "1a", 0.2013, 0.8897, 0.3395], ["O", "1a", 0.417, 0.6742, 0.8289], ["O", "1a", 0.5688, 0.2026, 0.3475], ["O", "1a", 0.678, 0.0886, 0.829], ["O", "1a", 0.8884, 0.5675, 0.3465]], "relaxed_in": "r²SCAN+U (U = 2.5 eV on Fe, 1 eV on Cr and 1.4 eV on Ti)", "starting_structure": "a calculated one from the Alexandria database"}, "ground_state": {"method": "r²SCAN+U", "program": "dft", "energy_above_hull_meV_per_atom": 48, "magnetic_order": "ferrimagnetic"}, "notes_on_the_results": {"notes": ["Holes, whose edge lies at the zone-boundary point k = (0.5, 0, 0.5): 13.4 mₑ at 17° from the normal to the ac plane, 22.2 at 10° from the normal to the bc plane and 110 at 11° from c, with a harmonic mean of 23.3. Their density-of-states mass, that of one band with both spins which would hold as many carriers as all their valleys do, is 14.7 mₑ. At the edge's own wavevector, the next band of its spin lies 1.13 eV lower. Among the states within 0.1 eV of the edge, that vertical distance falls to about 0.99 eV. The other spin's edge lies about 1.22 eV lower.", "HSE06 puts the conduction bottom at zone-boundary point k = (0.5, 0, 0.5), so the electrons' masses may differ from these.", "The remaining notes are on the crystal's structure and ground state.", "The crystal's structure is within 0.1 Å of space group R3.", "The crystal's relaxation began in space group R3 with 10 atoms in the primitive cell, and didn't keep that symmetry."], "on_the_method": {"known_error": "We have no test on magnets or on bands as narrow as its electrons' and holes', whose masses depend strongly on the functional and the U, and whose real carriers often hop as small polarons."}}, "run_times": {"this_property": ["r²SCAN+U single point with band energies, 6 runs (10 atoms, 448 k-points, spin-polarised): from 23 s (bands at 7 k-points) to 47 s (bands at 320 k-points) on 16 vCPUs (AMD EPYC), summing to 3.8 min.", "BoltzTraP2, band interpolation and Boltzmann transport (10 atoms, 7 bands, 521 irreducible k-points): 16 s on 4 vCPUs (AMD EPYC).", "Together these used 62 vCPU-minutes."]}}